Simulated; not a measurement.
{"formula": "Zr4GaSnN2", "space_group": "P-6m2", "property": "electric field gradients and quadrupole couplings", "method": {"name": "r²SCAN", "program": "dft", "known_error": "In our tests on 74 crystals, 83 quadrupole couplings of various elements lay typically 10% from the measured ones, and within 25% four times in five, though small ones can be far off."}, "notes": ["The gradients are for atoms at rest. Vzz is the tensor's principal value of largest size. A coupling is the size of eQVzz/h, for the isotope's tabulated quadrupole moment Q (Stone, IAEA, INDC(NDS)-0833, 2021). A site's number counts its element's sites in the structure's order.", "Spin–orbit coupling is left out, which can move the gradients at and beside Sn. In our tests it moved some heavy elements' by next to nothing, and Bi's in Bi₂Se₃ by over half.", "At Zr1, Zr2, Sn and N, a coarser mesh of k-points may change the gradient by up to a quarter, or by 0.04 × 10²¹ V/m² where it is small."], "values": {"sites": {"Zr1": {"Vzz_1e21_V_per_m2": 1.9, "asymmetry": 0.0, "isotope": "91Zr", "quadrupole_coupling_size_MHz": 8.07, "highest_NQR_line_MHz": 2.42}, "Zr2": {"Vzz_1e21_V_per_m2": 2.07, "asymmetry": 0.0, "isotope": "91Zr", "quadrupole_coupling_size_MHz": 8.81, "highest_NQR_line_MHz": 2.64}, "Ga": {"Vzz_1e21_V_per_m2": -16.0, "asymmetry": 0.0, "Vzz_axis": "along c", "isotope": "69Ga", "quadrupole_coupling_size_MHz": 66.0, "highest_NQR_line_MHz": 33.0}, "Sn": {"Vzz_1e21_V_per_m2": -27.7, "asymmetry": 0.0}, "N": {"Vzz_1e21_V_per_m2": -0.11, "asymmetry": 0.0, "isotope": "14N", "quadrupole_coupling_size_MHz": 0.055, "highest_NQR_line_MHz": 0.041}}}, "structure": {"cell": {"a": 3.284, "c": 14.301}, "sites": [["Zr", "2g", 0, 0, 0.3319], ["Zr", "2h", "1/3", "2/3", 0.1553], ["Ga", "1a", 0, 0, 0], ["Sn", "1d", "1/3", "2/3", 0.5], ["N", "2i", "2/3", "1/3", 0.2418]], "relaxed_in": "r²SCAN", "starting_structure": "a calculated one from the Open Quantum Materials Database"}, "ground_state": {"method": "r²SCAN", "program": "dft", "energy_above_hull_meV_per_atom": 90, "magnetic_order": "none"}, "notes_on_the_results": {"notes": ["By Löwdin's projections, Ga's p orbital along the axis of Vzz holds 1.06 electrons, and the two across it 0.64 each on average. These counts move charge from anions to cations, so they compare only between sites with like neighbours, and to about 0.03 electron. In our tests such counts followed large changes of a gradient, but not always those of about 10%."]}, "run_times": {"this_property": ["r²SCAN single point with electric field gradients (8 atoms, 3,750 k-points): 23 s on 16 vCPUs (Intel Xeon).", "r²SCAN single point with electric field gradients (8 atoms, 1,805 k-points): 61 s on 4 vCPUs (Intel Xeon).", "r²SCAN single point (8 atoms, 900 k-points): 46 s on 4 vCPUs (Intel Xeon).", "Together these used 13 vCPU-minutes."]}}